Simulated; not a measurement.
{"formula": "Pt5TlP", "space_group": "P4/mmm", "property": "plasma frequency and Fermi velocity", "method": {"name": "r²SCAN", "program": "The DFT code and BoltzTraP2 26.3.1", "known_error": "In our tests on 28 metals, its plasma frequencies missed the measured ones by 13% in the median and were mostly too high, most of all in the magnets Fe and FeSn, at 1.7 and 2.6 times the measured."}, "notes": ["BoltzTraP2 interpolated the bands from 440 irreducible k-points. The sums over the Fermi surface are at 300 K, without spin–orbit coupling. The plasma frequency is Drude's, unscreened. All electrons are taken to have one mean free path λ, which isn't calculated. Correlations that make electrons heavier are left out."], "structure": {"cell": {"a": 3.971, "c": 7.153}, "sites": [["Pt", "1a", 0, 0, 0], ["Pt", "4i", 0, 0.5, 0.3032], ["Tl", "1c", 0.5, 0.5, 0], ["P", "1b", 0, 0, 0.5]], "relaxed_in": "r²SCAN", "starting_structure": "a calculated one from the Materials Project"}, "values": {"plasma_frequency_eV": 3.52, "rms_fermi_velocity_1e5_m_per_s": 6.21, "resistivity_times_mean_free_path_1e-16_ohm_m2": 26.6, "lowest_plasma_frequency_eV": 3.28, "highest_plasma_frequency_eV": 3.94, "resistivity_times_mean_free_path_along_best_axis_1e-16_ohm_m2": 20.9, "resistivity_times_mean_free_path_along_worst_axis_1e-16_ohm_m2": 30.8}, "ground_state": {"method": "r²SCAN", "program": "dft", "energy_above_hull_meV_per_atom": 0, "magnetic_order": "none"}, "notes_on_the_results": {"notes": ["The plasma frequency is 3.28 eV in the ab plane and 3.94 along c, with a root mean square of 3.52. On their own k-mesh, these sums have 0.20 states per eV and atom at the Fermi level.", "The resistivity times λ is 30.8 × 10⁻¹⁶ Ω m² in the ab plane and 20.9 along c, with a harmonic mean of 26.6."]}, "run_times": {"this_property": ["r²SCAN single point with band energies, 2 runs (7 atoms, 384 k-points): 15 s (bands at 175 k-points) and 17 s (bands at 75 k-points) on 4 vCPUs (AMD EPYC).", "r²SCAN single point with band energies, 3 runs (7 atoms, 384 k-points): from 8 s to 8 s (both of those: bands at 320 k-points) on 16 vCPUs (AMD EPYC), summing to 24 s.", "BoltzTraP2, band interpolation and Boltzmann transport, 3 runs (7 atoms): from 7 s (5 bands, 75 irreducible k-points) to 9 s (6 bands, 440 irreducible k-points) on 4 vCPUs (Intel Xeon), summing to 25 s.", "Together these used 10 vCPU-minutes."]}}